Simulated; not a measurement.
{"formula": "Na2MgUSe4", "space_group": "P2/m", "property": "magnetic ordering temperature, exchange couplings and magnons", "method": {"name": "r²SCAN linear response, with a classical Monte Carlo", "program": "The DFT code and UppASD 6.0.2", "known_error": "Our tests had too few crystals with such spins to give its error."}, "notes": ["These values belong to the calculated collinear order, which may well not be the real one, and another order would have others.", "The spins are turned slightly, with all the electrons free to relax, and the energy is mapped on E = −Σ J e·e over pairs of unit vectors, so a positive J favours parallel spins.", "The response is on a k-mesh of 432 points, with 92 empty bands and a smearing of 0.1 eV.", "The Curie–Weiss temperature is much rougher than an ordering temperature, and can have the wrong sign where couplings compete.", "With the same couplings, quantum spins S would have mean-field and Curie–Weiss temperatures (S + 1)/S times as large as these classical ones.", "The remaining notes are on the crystal's structure and ground state.", "A partly filled 5f shell has several states in r²SCAN, and a calculation can end in one that is up to 0.1 eV per atom above the lowest, with another gap and another ranking of the magnetic orders.", "The ground state's moments on uranium are the spins alone, without the orbital moments that spin–orbit coupling brings. The real moments on uranium, and their order, may be quite different, or they may vanish.", "r²SCAN puts the filled 5f levels of uranium too high and the empty ones too low, so the real gap may be much wider than r²SCAN's.", "r²SCAN+rVV10 can choose the wrong magnetic order, or give one to a crystal that really has none."], "caution": "Some of these results are doubtful; see the notes after them.", "structure": {"cell": {"a": 6.901, "b": 4.113, "c": 7.242, "beta": 108.83}, "sites": [["Na", "1a", 0, 0, 0], ["Na", "1e", 0.5, 0.5, 0], ["Mg", "1f", 0, 0.5, 0.5], ["U", "1g", 0.5, 0, 0.5], ["Se", "2m", 0.2379, 0, 0.7228], ["Se", "2n", 0.2503, 0.5, 0.2662]], "relaxed_in": "r²SCAN+rVV10", "starting_structure": "a calculated one from the Alexandria database"}, "values": {"curie_temperature_K": null}, "ground_state": {"method": "r²SCAN+rVV10", "program": "dft", "energy_above_hull_meV_per_atom": 6, "magnetic_order": "ferromagnetic", "kind_of_order_is_decided_in_this_method": false}, "notes_on_the_results": {"notes": ["Because of the f moments of U, none of the figures below is given as a value.", "In this calculation it is an insulator, with a gap of 0.46 eV. That is judged on a k-mesh, between whose points so narrow a gap may close. Its spins are U 2.00 μB, with what they induce around them. Spin–orbit coupling is left out, and the functional describes the f moments of U badly, so what follows may be far from the truth.", "The chief couplings in meV, each with the first atom's number of such neighbours: U–U +8.4 (2 at 4.11 Å), +0.29 (2 at 6.90 Å), −0.43 (4 at 8.03 Å), +0.10 (2 at 8.23 Å), −0.01 (2 at 8.23 Å).", "All of one atom's couplings add up to: U +16.1 meV. The model fades them out between 7 and 14 Å, and each sum is of the faded ones, though the chief couplings are given whole.", "Cooled in UppASD, the model ends in another collinear order, 1.1 meV per spin below this order. That gain is 11.8% of the cooled state's energy. In that state the U–U pairs at 6.90 Å that are parallel in this order have a mean cosine of −1.00, and the U–U pairs at 8.03 Å that are parallel in this order have a mean cosine of −1.00.", "In a classical Monte Carlo (UppASD) the cooled state orders at 21 K, against 71 K in mean field. That state isn't the collinear order that was calculated. Couplings from small turns may not hold so far from the calculated order, so they suggest only that turning some spins would lower it. In one direction its order has next to no stiffness, since its layers or chains are hardly coupled or since couplings cancel, and a lone layer or chain of such spins never quite orders. So the Monte Carlo's figure is only an estimate: the temperature at which the order spreads across the finite sample that was simulated, or across one of its layers. Whether and where the real crystal orders would depend on its anisotropy and on quantum fluctuations, which are left out. The Curie–Weiss temperature is +62 K for these classical spins.", "The remaining notes are on the crystal's structure and ground state.", "The magnetic order is undecided, since the states that were compared may fill their orbitals differently."]}, "run_times": {"this_property": ["r²SCAN single point (8 atoms, 80 k-points, spin-polarised, light settings): 29 s on 4 vCPUs (Intel Xeon).", "r²SCAN single point with exchange couplings (8 atoms, 432 k-points, spin-polarised): 18 min on 16 vCPUs (Intel Xeon).", "UppASD, classical Heisenberg Monte Carlo temperature scan with the model's ground state (1 spin and 26 couplings per cell, supercells of some thousands of spins): 54 s on 16 vCPUs (AMD EPYC).", "Together these used 5.0 vCPU-hours."]}}